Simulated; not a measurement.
{"material": "Bi(0001) on YF₃(010) (β-YF₃ structure)", "family": "metal films on oxides and halides", "design": {"metal": "Bi(0001)", "substrate": "YF3(010)"}, "interface": "Bi(0001) on YF₃(010) (β-YF₃ structure)", "metal_structure": "α-arsenic", "model": "A clean film on a clean face, at 0 K. It is strained to a common cell with at least six of its atoms to a layer, and never to a smaller one or a multiple of that, even where the two lattices match, so it usually meets the face at many different sites. The work of adhesion is the work to part them, or twice the metal's surface energy if that is less. The contact angle follows from it by the Young–Dupré equation.", "method": "r²SCAN+rVV10 with PAW, in the DFT code. The learned potential PET-MAD searched for the face's reconstruction and the film's placing, and DFT relaxed the lowest that it found, with the ceramic's lower half held and the film's outer layers rigid. There is no dipole correction. Each material's crystal, the ceramic's surface energy and the metal's were calculated once beforehand, and aren't among this design's timed runs. The crystals are from the DFT code, and a surface energy whose method isn't given above is from the DFT code.", "check_against_measurements": {"summary": "The work of adhesion was compared with published wetting, mostly read at second hand (Harding 1970, Ogino 1973, Li 1992, Gladkikh 2015, and others). Nearly all is of liquid drops, whose works were divided by 0.78, the median ratio of the liquids' measured tensions to the calculated surface energies. On 46 pairs, changes were 0.73 J/m² off, against 0.84 for predicting none, but changes of substrate alone were no better than predicting none, and Fe, Co and Ni on silica came out about 1 J/m² too low. So the least change is supported only for a change of metal. A single contact angle, fitted to all pairs, does better, at 0.60. Pairs that reacted in the laboratory were left out, though some are allowed here, such as Ti on MgO. The angle was not scored, and the height and the barrier are unchecked. Three pairs that were found later, on Y₂O₃ and BaTiO₃, were missed by 0.4 to 0.6 J/m², and leave those figures nearly as they are. Only 16 of the listed crystals were compared, so the rest are unchecked, as are films of Sb, Bi and compounds.", "properties": {"work of adhesion": {"bar": "missed, with an error in a change of 0.73 J/m² where at most 0.45 was allowed, and 73% of signs right where 80% were needed", "least_change_taken_as_resolved": "0.8 J/m²"}}, "failed": {"a work of adhesion's change between two substrates": "an error in a change of 0.68 J/m², against a bar of 0.45 and 0.60 for predicting no change"}}, "warnings": ["There is no spin–orbit coupling, which weakens the bonds of metallic bismuth, and lowers the conduction edge of a compound of lead or bismuth."], "work_of_adhesion_J_per_m2": 0.21, "work_to_part_J_per_m2": 0.21, "work_to_part_before_sides_relax_J_per_m2": 0.22, "work_to_part_by_PET_MAD_J_per_m2": 0.13, "given_back_as_sides_relax_J_per_m2": {"film": 0.0, "ceramic": 0.0}, "contact_angle_degrees": 108, "metal_surface_energy_J_per_m2": 0.31, "ceramic_surface_energy_mean_of_both_faces_J_per_m2": 0.81, "first_layer_above_highest_ceramic_atom_angstrom": 2.86, "first_layer_to_nearest_ceramic_atom": {"Bi–F": {"least_angstrom": 3.07, "mean_angstrom": 3.32, "film_atoms": 8, "film_atoms_near_the_least": 6, "near_means_within_angstrom": 0.35}, "Bi–Y": {"least_angstrom": 4.09, "mean_angstrom": 4.38, "film_atoms": 8, "film_atoms_near_the_least": 5, "near_means_within_angstrom": 0.35}}, "in_the_top_angstrom_of_a_cell_of_the_bare_face": "2 F", "area_angstrom2": 138.3, "film_principal_strains": [0.016, -0.0384], "angle_as_laid_between_film_shortest_in_plane_bond_and_face_shortest_repeat_degrees": 0.0, "k_mesh": [6, 1, 1], "electron_barrier_with_HSE06_edges_eV": 3.57, "ceramic_HSE06_gap_on_its_mesh_eV": 10.32, "barrier_range_over_the_middle_atoms_eV": 0.11, "barrier_definition": "The bulk's HSE06 conduction edge, lined up on the electrostatic potential at the slab's middle atoms, less the slab's r²SCAN+rVV10 Fermi level. The range is the span of those atoms' line-ups. That span is between single sites of a thin, relaxed slab, and isn't the mean's error. In 173 test designs the innermost atoms alone moved the mean by at most about 0.25 eV.", "crystals": ["YF₃ is indexed in Pnma, with a = 6.364 Å, b = 6.838 Å, c = 4.347 Å, as DFT relaxed it. It started from the Crystallography Open Database's entry 4124705, which PET-MAD relaxed first.", "Bi is indexed in R-3m, with a = 4.521 Å, c = 12.034 Å, as DFT relaxed it. It started from the Crystallography Open Database's entry 9009658, which PET-MAD relaxed first."], "structure_relaxed_by_PET_MAD": {"cell_angstrom": [[4.347, 0.0, 0.0], [0.0, 31.822, 0.0], [0.0, 0.0, 36.81]], "elements": ["F", "F", "F", "F", "F", "F", "F", "F", "F", "F", "Y", "Y", "Y", "Y", "Y", "Y", "Y", "Y", "Y", "Y", "F", "F", "F", "F", "F", "F", "F", "F", "F", "F", "F", "F", "F", "F", "F", "F", "F", "F", "F", "F", "F", "F", "F", "F", "F", "F", "F", "F", "F", "F", "Y", "Y", "Y", "Y", "Y", "Y", "Y", "Y", "Y", "Y", "F", "F", "F", "F", "F", "F", "F", "F", "F", "F", "F", "F", "F", "F", "F", "F", "F", "F", "F", "F", "F", "F", "F", "F", "F", "F", "F", "F", "F", "F", "Y", "Y", "Y", "Y", "Y", "Y", "Y", "Y", "Y", "Y", "F", "F", "F", "F", "F", "F", "F", "F", "F", "F", "F", "F", "F", "F", "F", "F", "F", "F", "F", "F", "F", "F", "F", "F", "F", "F", "F", "F", "F", "F", "Y", "Y", "Y", "Y", "Y", "Y", "Y", "Y", "Y", "Y", "F", "F", "F", "F", "F", "F", "F", "F", "F", "F", "F", "F", "F", "F", "F", "F", "F", "F", "F", "F", "Bi", "Bi", "Bi", "Bi", "Bi", "Bi", "Bi", "Bi", "Bi", "Bi", "Bi", "Bi", "Bi", "Bi", "Bi", "Bi", "Bi", "Bi", "Bi", "Bi", "Bi", "Bi", "Bi", "Bi", "Bi", "Bi", "Bi", "Bi", "Bi", "Bi", "Bi", "Bi", "Bi", "Bi", "Bi", "Bi", "Bi", "Bi", "Bi", "Bi", "Bi", "Bi", "Bi", "Bi", "Bi", "Bi", "Bi", "Bi"], "positions_angstrom": [[3.74, 1.011, 5.5], [3.74, 7.376, 5.5], [3.74, 13.74, 5.5], [3.74, 20.104, 5.5], [3.74, 26.469, 5.5], [2.777, 4.194, 5.5], [2.777, 10.558, 5.5], [2.777, 16.922, 5.5], [2.777, 23.287, 5.5], [2.777, 29.651, 5.5], [3.997, 5.563, 6.757], [3.997, 11.927, 6.757], [3.997, 18.291, 6.757], [3.997, 24.656, 6.757], [3.997, 31.02, 6.757], [2.52, 2.38, 6.757], [2.52, 8.745, 6.757], [2.52, 15.109, 6.757], [2.52, 21.474, 6.757], [2.52, 27.838, 6.757], [0.452, 3.318, 6.714], [0.452, 9.683, 6.714], [0.452, 16.047, 6.714], [0.452, 22.411, 6.714], [0.452, 28.776, 6.714], [1.718, 0.136, 6.714], [1.718, 6.5, 6.714], [1.718, 12.865, 6.714], [1.718, 19.229, 6.714], [1.718, 25.594, 6.714], [2.73, 4.236, 8.074], [2.73, 10.6, 8.074], [2.73, 16.964, 8.074], [2.73, 23.329, 8.074], [2.73, 29.693, 8.074], [3.788, 1.054, 8.074], [3.788, 7.418, 8.074], [3.788, 13.782, 8.074], [3.788, 20.147, 8.074], [3.788, 26.511, 8.074], [1.644, 2.139, 8.891], [1.644, 8.503, 8.891], [1.644, 14.868, 8.891], [1.644, 21.232, 8.891], [1.644, 27.596, 8.891], [0.527, 5.321, 8.892], [0.527, 11.685, 8.892], [0.527, 18.05, 8.892], [0.527, 24.414, 8.892], [0.527, 30.778, 8.892], [0.281, 0.831, 10.19], [0.281, 7.196, 10.19], [0.281, 13.56, 10.19], [0.281, 19.924, 10.19], [0.281, 26.288, 10.19], [1.89, 4.013, 10.19], [1.89, 10.378, 10.19], [1.89, 16.742, 10.19], [1.89, 23.106, 10.19], [1.89, 29.471, 10.19], [3.969, 3.042, 10.198], [3.969, 9.407, 10.198], [3.969, 15.771, 10.198], [3.969, 22.136, 10.198], [3.969, 28.5, 10.198], [2.55, 6.225, 10.198], [2.55, 12.589, 10.198], [2.55, 18.953, 10.198], [2.55, 25.318, 10.198], [2.55, 31.682, 10.198], [0.514, 5.308, 11.468], [0.514, 11.672, 11.468], [0.514, 18.037, 11.468], [0.514, 24.401, 11.468], [0.514, 30.765, 11.468], [1.66, 2.126, 11.468], [1.66, 8.49, 11.468], [1.66, 14.855, 11.468], [1.66, 21.219, 11.468], [1.66, 27.583, 11.468], [3.844, 1.045, 12.369], [3.844, 7.413, 12.376], [3.842, 13.774, 12.378], [3.84, 20.141, 12.377], [3.841, 26.501, 12.379], [2.682, 4.23, 12.372], [2.681, 10.591, 12.379], [2.677, 16.954, 12.376], [2.678, 23.32, 12.379], [2.679, 29.681, 12.374], [4.083, 5.515, 13.621], [4.078, 11.875, 13.631], [4.072, 18.239, 13.622], [4.075, 24.603, 13.629], [4.079, 30.965, 13.617], [2.447, 2.33, 13.614], [2.443, 8.695, 13.63], [2.438, 15.054, 13.628], [2.435, 21.422, 13.628], [2.44, 27.783, 13.626], [0.378, 3.305, 13.643], [0.375, 9.667, 13.656], [0.369, 16.03, 13.653], [0.369, 22.396, 13.654], [0.374, 28.756, 13.649], [1.807, 0.116, 13.646], [1.806, 6.485, 13.649], [1.8, 12.846, 13.652], [1.795, 19.214, 13.649], [1.799, 25.574, 13.655], [2.71, 4.209, 14.949], [2.701, 10.572, 14.965], [2.692, 16.935, 14.956], [2.696, 23.3, 14.965], [2.705, 29.658, 14.954], [3.83, 1.025, 14.943], [3.825, 7.39, 14.959], [3.814, 13.75, 14.963], [3.807, 20.12, 14.96], [3.815, 26.482, 14.965], [1.636, 2.113, 15.774], [1.631, 8.477, 15.802], [1.616, 14.84, 15.798], [1.61, 21.213, 15.801], [1.62, 27.572, 15.801], [0.559, 5.3, 15.791], [0.549, 11.664, 15.806], [0.538, 18.031, 15.789], [0.543, 24.394, 15.806], [0.553, 30.75, 15.785], [0.346, 0.796, 17.054], [0.349, 7.159, 17.086], [0.333, 13.526, 17.097], [0.318, 19.892, 17.079], [0.333, 26.258, 17.09], [1.85, 3.982, 17.061], [1.832, 10.344, 17.094], [1.819, 16.705, 17.076], [1.819, 23.073, 17.092], [1.836, 29.44, 17.076], [3.914, 3.037, 17.154], [3.902, 9.401, 17.172], [3.885, 15.764, 17.162], [3.882, 22.136, 17.181], [3.898, 28.507, 17.176], [2.642, 6.213, 17.169], [2.618, 12.589, 17.18], [2.597, 18.955, 17.176], [2.616, 25.32, 17.186], [2.639, 31.67, 17.141], [0.641, 5.329, 18.392], [0.605, 11.713, 18.408], [0.563, 18.073, 18.376], [0.605, 24.442, 18.409], [0.636, 30.83, 18.391], [1.59, 2.154, 18.357], [1.562, 8.516, 18.404], [1.552, 14.916, 18.405], [1.54, 21.257, 18.404], [1.558, 27.642, 18.403], [5.93, 26.098, 21.32], [3.8, 22.131, 21.27], [6.017, 18.17, 21.306], [3.802, 14.183, 21.272], [5.938, 10.215, 21.328], [3.717, 6.241, 21.352], [5.885, 2.265, 21.413], [3.705, 30.08, 21.334], [3.751, 27.458, 22.954], [5.966, 23.469, 22.914], [3.846, 19.529, 22.927], [5.979, 15.54, 22.897], [3.772, 11.595, 22.934], [5.895, 7.611, 22.966], [3.712, 3.642, 23.025], [5.874, 31.429, 22.972], [5.922, 29.041, 25.686], [3.748, 25.063, 25.686], [5.922, 21.085, 25.686], [3.748, 17.108, 25.686], [5.922, 13.13, 25.686], [3.748, 9.152, 25.686], [5.922, 5.174, 25.686], [3.748, 1.197, 25.686], [5.922, 26.389, 27.299], [3.748, 22.411, 27.299], [5.922, 18.434, 27.299], [3.748, 14.456, 27.299], [5.922, 10.478, 27.299], [3.748, 6.5, 27.299], [5.922, 2.523, 27.299], [3.748, 30.367, 27.299], [3.748, 27.715, 29.697], [5.922, 23.737, 29.697], [3.748, 19.76, 29.697], [5.922, 15.782, 29.697], [3.748, 11.804, 29.697], [5.922, 7.826, 29.697], [3.748, 3.849, 29.697], [5.922, 31.693, 29.697], [5.922, 29.041, 31.31], [3.748, 25.063, 31.31], [5.922, 21.085, 31.31], [3.748, 17.108, 31.31], [5.922, 13.13, 31.31], [3.748, 9.152, 31.31], [5.922, 5.174, 31.31], [3.748, 1.197, 31.31]]}, "structure_relaxed_by_DFT": {"cell_angstrom": [[4.347, 0.0, 0.0], [0.0, 31.822, 0.0], [0.0, 0.0, 36.81]], "elements": ["F", "F", "F", "F", "F", "F", "F", "F", "F", "F", "Y", "Y", "Y", "Y", "Y", "Y", "Y", "Y", "Y", "Y", "F", "F", "F", "F", "F", "F", "F", "F", "F", "F", "F", "F", "F", "F", "F", "F", "F", "F", "F", "F", "F", "F", "F", "F", "F", "F", "F", "F", "F", "F", "Y", "Y", "Y", "Y", "Y", "Y", "Y", "Y", "Y", "Y", "F", "F", "F", "F", "F", "F", "F", "F", "F", "F", "F", "F", "F", "F", "F", "F", "F", "F", "F", "F", "F", "F", "F", "F", "F", "F", "F", "F", "F", "F", "Y", "Y", "Y", "Y", "Y", "Y", "Y", "Y", "Y", "Y", "F", "F", "F", "F", "F", "F", "F", "F", "F", "F", "F", "F", "F", "F", "F", "F", "F", "F", "F", "F", "F", "F", "F", "F", "F", "F", "F", "F", "F", "F", "Y", "Y", "Y", "Y", "Y", "Y", "Y", "Y", "Y", "Y", "F", "F", "F", "F", "F", "F", "F", "F", "F", "F", "F", "F", "F", "F", "F", "F", "F", "F", "F", "F", "Bi", "Bi", "Bi", "Bi", "Bi", "Bi", "Bi", "Bi", "Bi", "Bi", "Bi", "Bi", "Bi", "Bi", "Bi", "Bi", "Bi", "Bi", "Bi", "Bi", "Bi", "Bi", "Bi", "Bi", "Bi", "Bi", "Bi", "Bi", "Bi", "Bi", "Bi", "Bi", "Bi", "Bi", "Bi", "Bi", "Bi", "Bi", "Bi", "Bi", "Bi", "Bi", "Bi", "Bi", "Bi", "Bi", "Bi", "Bi"], "positions_angstrom": [[3.74, 1.011, 5.5], [3.74, 7.376, 5.5], [3.74, 13.74, 5.5], [3.74, 20.104, 5.5], [3.74, 26.469, 5.5], [2.777, 4.194, 5.5], [2.777, 10.558, 5.5], [2.777, 16.922, 5.5], [2.777, 23.287, 5.5], [2.777, 29.651, 5.5], [3.997, 5.563, 6.757], [3.997, 11.927, 6.757], [3.997, 18.291, 6.757], [3.997, 24.656, 6.757], [3.997, 31.02, 6.757], [2.52, 2.38, 6.757], [2.52, 8.745, 6.757], [2.52, 15.109, 6.757], [2.52, 21.474, 6.757], [2.52, 27.838, 6.757], [0.452, 3.318, 6.714], [0.452, 9.683, 6.714], [0.452, 16.047, 6.714], [0.452, 22.411, 6.714], [0.452, 28.776, 6.714], [1.718, 0.136, 6.714], [1.718, 6.5, 6.714], [1.718, 12.865, 6.714], [1.718, 19.229, 6.714], [1.718, 25.594, 6.714], [2.73, 4.236, 8.074], [2.73, 10.6, 8.074], [2.73, 16.964, 8.074], [2.73, 23.329, 8.074], [2.73, 29.693, 8.074], [3.788, 1.054, 8.074], [3.788, 7.418, 8.074], [3.788, 13.782, 8.074], [3.788, 20.147, 8.074], [3.788, 26.511, 8.074], [1.644, 2.139, 8.891], [1.644, 8.503, 8.891], [1.644, 14.868, 8.891], [1.644, 21.232, 8.891], [1.644, 27.596, 8.891], [0.527, 5.321, 8.892], [0.527, 11.685, 8.892], [0.527, 18.05, 8.892], [0.527, 24.414, 8.892], [0.527, 30.778, 8.892], [0.281, 0.831, 10.19], [0.281, 7.196, 10.19], [0.281, 13.56, 10.19], [0.281, 19.924, 10.19], [0.281, 26.288, 10.19], [1.89, 4.013, 10.19], [1.89, 10.378, 10.19], [1.89, 16.742, 10.19], [1.89, 23.106, 10.19], [1.89, 29.471, 10.19], [3.969, 3.042, 10.198], [3.969, 9.407, 10.198], [3.969, 15.771, 10.198], [3.969, 22.136, 10.198], [3.969, 28.5, 10.198], [2.55, 6.225, 10.198], [2.55, 12.589, 10.198], [2.55, 18.953, 10.198], [2.55, 25.318, 10.198], [2.55, 31.682, 10.198], [0.514, 5.308, 11.468], [0.514, 11.672, 11.468], [0.514, 18.037, 11.468], [0.514, 24.401, 11.468], [0.514, 30.765, 11.468], [1.66, 2.126, 11.468], [1.66, 8.49, 11.468], [1.66, 14.855, 11.468], [1.66, 21.219, 11.468], [1.66, 27.583, 11.468], [3.842, 1.054, 12.324], [3.838, 7.426, 12.336], [3.835, 13.782, 12.342], [3.833, 20.152, 12.336], [3.837, 26.51, 12.338], [2.686, 4.245, 12.326], [2.682, 10.603, 12.342], [2.677, 16.965, 12.335], [2.68, 23.332, 12.338], [2.684, 29.692, 12.332], [4.072, 5.54, 13.603], [4.064, 11.896, 13.622], [4.054, 18.259, 13.604], [4.063, 24.622, 13.615], [4.069, 30.984, 13.599], [2.467, 2.352, 13.589], [2.454, 8.718, 13.618], [2.447, 15.073, 13.616], [2.444, 21.444, 13.611], [2.456, 27.803, 13.609], [0.384, 3.326, 13.588], [0.375, 9.686, 13.611], [0.367, 16.048, 13.605], [0.371, 22.416, 13.605], [0.38, 28.773, 13.597], [1.805, 0.135, 13.592], [1.801, 6.507, 13.6], [1.791, 12.865, 13.608], [1.786, 19.236, 13.599], [1.795, 25.594, 13.608], [2.716, 4.227, 14.892], [2.7, 10.587, 14.925], [2.685, 16.954, 14.906], [2.697, 23.317, 14.916], [2.713, 29.674, 14.902], [3.834, 1.041, 14.884], [3.82, 7.406, 14.912], [3.804, 13.765, 14.921], [3.8, 20.139, 14.909], [3.818, 26.497, 14.916], [1.635, 2.124, 15.684], [1.615, 8.49, 15.737], [1.6, 14.852, 15.732], [1.598, 21.225, 15.731], [1.619, 27.582, 15.727], [0.57, 5.308, 15.714], [0.551, 11.673, 15.743], [0.535, 18.042, 15.71], [0.554, 24.403, 15.736], [0.569, 30.756, 15.708], [0.36, 0.798, 16.996], [0.349, 7.152, 17.048], [0.32, 13.533, 17.067], [0.306, 19.897, 17.033], [0.344, 26.262, 17.047], [1.862, 3.979, 17.006], [1.822, 10.344, 17.066], [1.808, 16.713, 17.032], [1.818, 23.072, 17.054], [1.851, 29.446, 17.034], [3.932, 3.036, 17.06], [3.897, 9.398, 17.108], [3.876, 15.767, 17.073], [3.879, 22.137, 17.087], [3.908, 28.506, 17.087], [2.643, 6.207, 17.075], [2.6, 12.591, 17.11], [2.569, 18.964, 17.087], [2.617, 25.324, 17.101], [2.653, 31.67, 17.043], [0.638, 5.305, 18.282], [0.562, 11.71, 18.306], [0.498, 18.059, 18.252], [0.585, 24.437, 18.306], [0.643, 30.836, 18.281], [1.636, 2.135, 18.221], [1.582, 8.49, 18.299], [1.563, 14.919, 18.305], [1.545, 21.247, 18.306], [1.583, 27.644, 18.295], [5.946, 26.121, 21.18], [3.778, 22.169, 21.107], [6.054, 18.197, 21.153], [3.796, 14.216, 21.073], [5.993, 10.263, 21.154], [3.726, 6.306, 21.171], [5.914, 2.312, 21.286], [3.685, 30.111, 21.172], [3.761, 27.492, 22.812], [5.947, 23.491, 22.774], [3.868, 19.565, 22.776], [5.976, 15.55, 22.729], [3.82, 11.643, 22.768], [5.912, 7.666, 22.802], [3.743, 3.717, 22.88], [5.864, 31.454, 22.829], [5.94, 29.023, 25.351], [3.767, 25.045, 25.351], [5.94, 21.067, 25.351], [3.767, 17.09, 25.351], [5.94, 13.112, 25.351], [3.767, 9.134, 25.351], [5.94, 5.156, 25.351], [3.767, 1.179, 25.351], [5.94, 26.371, 26.964], [3.767, 22.393, 26.964], [5.94, 18.415, 26.964], [3.767, 14.438, 26.964], [5.94, 10.46, 26.964], [3.767, 6.482, 26.964], [5.94, 2.504, 26.964], [3.767, 30.349, 26.964], [3.767, 27.697, 29.362], [5.94, 23.719, 29.362], [3.767, 19.741, 29.362], [5.94, 15.764, 29.362], [3.767, 11.786, 29.362], [5.94, 7.808, 29.362], [3.767, 3.83, 29.362], [5.94, 31.674, 29.362], [5.94, 29.023, 30.975], [3.767, 25.045, 30.975], [5.94, 21.067, 30.975], [3.767, 17.09, 30.975], [5.94, 13.112, 30.975], [3.767, 9.134, 30.975], [5.94, 5.156, 30.975], [3.767, 1.179, 30.975]]}, "run_times": ["search of a film's placings with PET-MAD (208 atoms): 94 s on 16 vCPUs (AMD EPYC).", "r²SCAN+rVV10 relaxation of a slab, 5 runs (48 to 208 atoms): 32 to 886 s each on 16 vCPUs (AMD EPYC, Intel Xeon).", "r²SCAN+rVV10 relaxation of a joined cell (208 atoms): 398 s on 32 vCPUs (AMD EPYC).", "r²SCAN+rVV10 relaxation of a bare slab, 2 runs (160 atoms): 125 to 291 s each on 32 vCPUs (AMD EPYC, Intel Xeon).", "r²SCAN+rVV10 relaxation of a bare film in the DFT code, 2 runs (48 atoms): 59 to 93 s each on 16 vCPUs (AMD EPYC).", "r²SCAN+rVV10 single point of a crystal (16 atoms): 6 s on 16 vCPUs (AMD EPYC).", "HSE06 single point of a crystal (16 atoms): 25 s on 16 vCPUs (Intel Xeon).", "r²SCAN+rVV10 single point of a joined cell (208 atoms): 91 s on 32 vCPUs (AMD EPYC)."]}